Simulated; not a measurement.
{"formula": "MgMnO2", "space_group": "Fd-3m", "property": "magnetic ground state among collinear orders", "method": {"name": "r²SCAN+U (U = 1.7 eV on Mn)", "program": "dft", "known_error": "On oxides and halides with a U in our tests, it told rightly whether a magnet has a net moment or is an antiferromagnet in 158 of 184, missed measured ordered moments by 0.3 μB on average, and gave an order to 10 of 11 that really have none. Its competing phases and elements may have used any of our builds. Put on one zero, their energies agreed within 0.13 meV per atom in nine of ten, but about one magnetic run in fifty ended in another state."}, "notes": ["The moments are spins alone, and a site's is that within a sphere whose radius is about 0.4 of its atom's shortest bond.", "In our tests on oxides of divalent Mn or Ni, the gap in r²SCAN with a U was mostly too narrow, by up to 1.8 eV."], "caution": "Some of these results are doubtful; see the notes after them.", "structure": {"origin_choice": 2, "cell": {"a": 8.661}, "sites": [["Mg", "16c", 0, 0, 0], ["Mn", "16d", 0.5, 0.5, 0.5], ["O", "32e", 0.2448, 0.2448, 0.2448]], "relaxed_in": "r²SCAN+U (U = 1.7 eV on Mn)", "starting_structure": "a calculated one from the Materials Project"}, "values": {"magnetic_order": "antiferromagnetic", "kind_of_order_is_decided_in_this_method": true, "net_moment_μB_per_formula_unit": 0.0, "site_moments_μB": {"Mn": [4.24, -4.24], "O": [0.04, -0.04]}, "list_of_orders": [{"order": "the ground state's order (spins opposed in 2/3 of the Mn–Mn pairs at 3.07 Å and 1/3 at 5.31 Å)", "energy_meV_per_magnetic_atom": -39}, {"order": "spins opposed in 2/3 of the Mn–Mn pairs at 3.07 Å and 2/3 at 5.31 Å", "energy_meV_per_magnetic_atom": -36}, {"order": "spins opposed in half of the Mn–Mn pairs at 3.07 Å and half at 5.31 Å", "energy_meV_per_magnetic_atom": -27}, {"order": "spins opposed in 1/3 of the Mn–Mn pairs at 3.07 Å and 2/3 at 5.31 Å", "energy_meV_per_magnetic_atom": -20}, {"order": "parallel spins", "energy_meV_per_magnetic_atom": 0}]}, "ground_state": {"method": "r²SCAN+U", "program": "dft", "energy_above_hull_meV_per_atom": 19}, "notes_on_the_results": {"notes": ["By their coarse meshes of k-points, the list's energies can be several meV off.", "Spins are opposed in 2/3 of the Mn–Mn pairs at 3.06 Å.", "This is the lowest state found from five collinear starts. The list's distances and energies, per Mn, are from rougher runs with fewer k-points, on the structure relaxed from parallel spins. With the two compared states relaxed and with the full k-points, this state lies 40 meV per Mn below parallel spins.", "In its magnetic order, a distortion shifts atoms by up to 0.02 Å, which is averaged out in the structure that is given."]}}